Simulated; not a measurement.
{"formula": "La4Pt3", "space_group": "R-3c", "property": "plasma frequency and Fermi velocity", "method": {"name": "r²SCAN", "program": "The DFT code and BoltzTraP2 26.3.1", "known_error": "In our tests on 28 metals, its plasma frequencies missed the measured ones by 13% in the median and were mostly too high, most of all in the magnets Fe and FeSn, at 1.7 and 2.6 times the measured."}, "notes": ["BoltzTraP2 interpolated the bands from 489 irreducible k-points. The sums over the Fermi surface are at 300 K, without spin–orbit coupling. The plasma frequency is Drude's, unscreened. All electrons are taken to have one mean free path λ, which isn't calculated. Correlations that make electrons heavier are left out."], "structure": {"cell": {"a": 13.341, "c": 7.6}, "sites": [["La", "6b", 0, 0, 0], ["La", "18e", 0.4491, 0, 0.25], ["Pt", "18e", 0.1851, 0, 0.25]], "relaxed_in": "r²SCAN", "starting_structure": "a calculated one from the Alexandria database"}, "values": {"plasma_frequency_eV": 1.93, "rms_fermi_velocity_1e5_m_per_s": 2.25, "resistivity_times_mean_free_path_1e-16_ohm_m2": 33.4, "lowest_plasma_frequency_eV": 1.88, "highest_plasma_frequency_eV": 2.03, "resistivity_times_mean_free_path_along_best_axis_1e-16_ohm_m2": 30.9, "resistivity_times_mean_free_path_along_worst_axis_1e-16_ohm_m2": 34.8}, "ground_state": {"method": "r²SCAN", "program": "dft", "energy_above_hull_meV_per_atom": 0, "magnetic_order": "none"}, "notes_on_the_results": {"notes": ["The plasma frequency is 1.88 eV in the ab plane and 2.03 along c, with a root mean square of 1.93. On their own k-mesh, these sums have 0.78 states per eV and atom at the Fermi level.", "The resistivity times λ is 34.8 × 10⁻¹⁶ Ω m² in the ab plane and 30.9 along c, with a harmonic mean of 33.4."]}, "run_times": {"this_property": ["r²SCAN single point with band energies, 7 runs (14 atoms, 108 k-points): from 12 s (bands at 32 k-points) to 57 s (bands at 489 k-points) on 16 vCPUs (AMD EPYC), summing to 4.3 min.", "BoltzTraP2, band interpolation and Boltzmann transport, 4 runs (14 atoms): from 2 s (7 bands, 32 irreducible k-points) to 4 s (8 bands, 489 irreducible k-points) on 4 vCPUs (AMD EPYC), summing to 11 s.", "Together these used 70 vCPU-minutes."]}}